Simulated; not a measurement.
{"material": "A monolayer of CuYP₂Se₆, of CuInP₂S₆'s type", "series": ["Monolayers of CuInP₂S₆'s type, with X, Y and Se: the element X changes", "Monolayers of CuInP₂S₆'s type, with Cu, X and Se: the element X changes", "Monolayers of CuInP₂S₆'s type, with Cu, Y and X: the element X changes"], "method": "Plane-wave PAW DFT in VASP, with static nuclei and a dipole correction, for a free-standing layer. It's relaxed in r²SCAN+rVV10 at 600 eV and 6×6 k-points, and everything is relaxed again in each of r²SCAN, PBEsol and LDA. The polar form's lattice is relaxed. HSE06 gives single points on the r²SCAN+rVV10 structures, at 450 eV and 3×3 k-points. Levels are generalised Kohn–Sham ones, on the mesh and the lines of symmetry, or for HSE06 on its mesh and at the main method's edges and valleys. Spin–orbit coupling is left out unless it's named, and starts with spin were tried in r²SCAN+rVV10. The layer's type of structure is assumed, and it may never have been made in that form. The polar form is tested by shaking it and relaxing it again without symmetry, in one cell. A reversal is the same in every cell, on the polar form's lattice. Its path is a climbing-image elastic band without symmetry, by way of the lowest of several forms that lie midway between the polarities. Any other of those that lies under that band's top gets a band too, and the lowest top, to within 1%, is the barrier. It's tested for a lower way beside it, by its curvatures or, if it's a midway form, by a shake. HSE06's barrier is only the highest of its energies at the summits and wells of r²SCAN+rVV10's path, and not its own saddle's. Real layers switch by nuclei and moving walls, so the barrier gives no coercive field or Curie temperature. The FFT grids are set by hand, so that compared runs share them, and VASP warns wherever one is under its accurate size.", "definitions": "The cell is hexagonal, with 10 atoms. The polar shift is the height of the mobile ion (Cu or Ag) over the middle of the chalcogens' two planes. The potential's step is the electrostatic potential in the vacuum above less that below, and so is positive where the dipole points up. An electron's vacuum level is that much higher below than above. The polarisation is the dipole per area, which is ε₀ times the step. The barrier is the top of the path over the polar form, with that form's lattice held.", "known_errors": ["Against measurements, r²SCAN+rVV10's mean absolute error, as a share of their mean, is 0.4% for lattice constants (16 values; 8% in changes between like cases, with 15 of 16 the right way; mark met); 21% for polar displacements in the types of NbOI₂ and CuInP₂S₆ (8 values, mostly too low; 33% in changes between like cases, with 5 of 5 the right way; mark missed); 5% for the metals' pairing in NbOI₂'s type (3 values, mostly too high; 16% in changes between like cases, with 3 of 3 the right way; mark met); and it's right on whether one cell is polar, antipolar or centred for 17 of 17 compounds (mark met). The marks are our own, and were set beforehand. Nearly all those measurements are of bulk crystals, and some at room temperature. They don't include the lattices of SnS, SnSe, GeS or GeSe, on which the methods differ far more.", "Polarisations and barriers weren't checked against measurements. In an early sample of these monolayers, r²SCAN+rVV10's barriers differ from the RPA's by 4.6% (4 cases, mostly above, and 8% at worst). A barrier depends steeply on the lattice. Repeats with other shakes and four times the search found no lower form, and moved the relaxed barriers by up to 0.2 meV a cell in SnS, GeSe and In₂Se₃, and 2.5 meV (0.9%) in CuInP₂S₆.", "In an early sample, Quantum ESPRESSO differs from VASP by 0.1% (2 cases, mostly below, and 0.8% at worst) in the polarisation, and 3.0% (2 cases, and 47% at worst) in the barrier. Each such percentage is the sum of the differences' sizes over the sum of the values'. A later case can differ by more than the sample's worst.", "Band edges and gaps weren't checked against measurements. These methods' gaps, HSE06's included, are usually under a free layer's quasiparticle gap."], "verdict": {"r²SCAN+rVV10": "The polar form is a local minimum.", "r²SCAN": "The polar form is a local minimum.", "PBEsol": "The polar form is a local minimum.", "LDA": "The polar form is a local minimum.", "methods_agree_on_whether_it_has_a_stable_polar_form": "yes", "lower_forms": "Another form, listed below or met on the path of reversal, lies under it by at least 82 meV a cell in r²SCAN+rVV10, 46 meV a cell in r²SCAN, 103 meV a cell in PBEsol and 119 meV a cell in LDA."}, "form_relaxed_from_a_polar_start": {"r²SCAN+rVV10": {"lattice_A": [6.502], "thickness_A": 3.54, "polar_shift_A": 1.182}, "r²SCAN": {"lattice_A": [6.54], "thickness_A": 3.55, "polar_shift_A": 1.243}, "PBEsol": {"lattice_A": [6.427], "thickness_A": 3.49, "polar_shift_A": 1.084}, "LDA": {"lattice_A": [6.367], "thickness_A": 3.46, "polar_shift_A": 1.115}, "r²SCAN+rVV10_bonds_A": ["Y: 3 Se at 2.84, 3 Se at 2.93", "Cu: 3 Se at 2.38, 3 Se at 3.58"], "polarisation_pC_per_m": {"r²SCAN+rVV10": 3.35, "r²SCAN": 3.67, "PBEsol": 2.21, "LDA": 1.97, "HSE06": 3.48}, "potential's_step_V": {"r²SCAN+rVV10": 0.378, "r²SCAN": 0.415, "PBEsol": 0.25, "LDA": 0.223, "HSE06": 0.393}, "gap_eV": {"r²SCAN+rVV10": 1.696, "r²SCAN": 1.766, "PBEsol": 1.286, "PBEsol with spin–orbit coupling": 1.249, "LDA": 1.266, "HSE06": 2.441}, "valence_and_conduction_edges_against_the_vacuum_above_eV": {"r²SCAN+rVV10": [-5.77, -4.074], "r²SCAN": [-5.797, -4.031], "PBEsol": [-5.524, -4.239], "PBEsol with spin–orbit coupling": [-5.486, -4.237], "LDA": [-5.721, -4.455], "HSE06": [-6.301, -3.861]}, "their_places": {"r²SCAN+rVV10": ["Γ", "K"], "PBEsol with spin–orbit coupling": ["Γ", "K"], "HSE06": ["Γ", "K"]}}, "other_forms'_energies_on_that_lattice_meV_per_cell": {"with no polar shift": {"r²SCAN+rVV10": 65.16, "r²SCAN": 105.47, "PBEsol": 36.34, "LDA": 40.36, "HSE06": 56.81}, "with the mobile ion in the middle plane, moved towards the other metal": {"r²SCAN+rVV10": -3.58, "r²SCAN": 20.55, "PBEsol": -16.16, "LDA": -8.1}, "with the mobile ion in the middle plane, moved towards the phosphorus": {"r²SCAN+rVV10": 24.95, "r²SCAN": 53.83, "PBEsol": 8.17, "LDA": 19.17}, "antipolar, with alternate rows of cells reversed": {"r²SCAN+rVV10": -27.1, "r²SCAN": -46.3, "PBEsol": -103.3, "LDA": -118.7}}, "other_forms'_energies_on_their_own_lattices_meV_per_cell": {"with no polar shift": {"r²SCAN+rVV10": 61.62, "r²SCAN": 101.08, "PBEsol": 35.85, "LDA": 39.79}}, "reversal_with_the_lattice_held": {"barrier_meV_per_cell": {"r²SCAN+rVV10": 36.42, "r²SCAN": 60.92, "PBEsol": 10.13, "LDA": 9.7, "HSE06": 40.81}, "deeper_well": "In r²SCAN+rVV10, PBEsol and LDA this path passes through a deeper well, out of which the climb is greater than the barrier.", "methods_agree_that_the_top_is_above_the_polar_form": "yes", "route": {"r²SCAN+rVV10": "By the form with the mobile ion in the middle plane, moved towards the other metal, with a top on each side of that.", "r²SCAN": "By the form with the mobile ion in the middle plane, moved towards the other metal, with a top on each side of that.", "PBEsol": "By the form with the mobile ion in the middle plane, moved towards the other metal, with a top on each side of that.", "LDA": "By the form with the mobile ion in the middle plane, moved towards the other metal, with a top on each side of that."}, "r²SCAN+rVV10_path": {"note": "The second half is the first one's image.", "distance_over_all_atoms_A": [0.0, 0.23, 0.48, 0.69, 1.04, 1.5, 1.8], "energy_meV_per_cell": [0.0, 8.6, 27.3, 36.4, 17.3, -3.4, -3.6], "polar_shift_A": [1.18, 0.98, 0.79, 0.66, 0.43, 0.17, 0.0], "potential's_step_V": [0.38, 0.34, 0.29, 0.24, 0.14, 0.07, 0.0], "bonds_at_the_top_A": ["Y: 1 Se at 2.84, 1 Se at 2.86, 1 Se at 2.87, 1 Se at 2.88, 1 Se at 2.92, 1 Se at 2.93", "Cu: 2 Se at 2.43, 1 Se at 2.55, 1 Se at 2.84, 1 Se at 3.29, 1 Se at 3.35"], "largest_force_left_at_the_top_eV_per_A": 0.014}}, "other_forms_in_larger_cells": {"search": "The learned potential PET-MAD relaxed 96 shaken starts in cells of 1×1, 2×1 and 1×2, on the polar form's lattice. r²SCAN+rVV10 then roughly relaxed its lowest other forms, which can lead back to one that is listed above.", "r²SCAN+rVV10": [{"cell": "2×1", "energy_over_the_polar_form_meV_per_cell": -82.0, "space_group_within_0.1_A": "P2_1", "size_of_its_step_V": 0.0, "thickness_A": 3.95}, {"cell": "1×2", "energy_over_the_polar_form_meV_per_cell": -50.0, "space_group_within_0.1_A": "P2_1", "size_of_its_step_V": 0.0, "thickness_A": 4.32}]}, "r²SCAN+rVV10_structure_relaxed_from_a_polar_start": {"cell_A": [[5.6306, -3.2508, 0.0], [5.6306, 3.2508, 0.0], [0.0, 0.0, 18.0]], "fractional_positions": {"Cu": "0.3333 0.3333 0.5657", "Y": "0.6667 0.6667 0.4858", "P": "0.0000 0.0000 0.5582; 0.0000 0.0000 0.4330", "Se": "0.9799 0.3321 0.5984; 0.6591 0.3016 0.4017; 0.6879 0.9799 0.5984; 0.0393 0.6591 0.4017; 0.3321 0.6879 0.5984; 0.3016 0.0393 0.4017"}}, "run_times": ["r²SCAN+rVV10 relaxation in VASP, 6 runs (10 atoms): 506 to 1,879 s each on 16 vCPUs (AMD EPYC, Intel Xeon).", "r²SCAN+rVV10 single point and bands in VASP (10 atoms): 334 s on 32 vCPUs (AMD EPYC).", "r²SCAN+rVV10 relaxation in VASP, 10 runs (10 to 20 atoms): 393 to 3,045 s each on 32 vCPUs (AMD EPYC, Intel Xeon).", "r²SCAN+rVV10 elastic band in VASP, 7 runs (10 atoms): 1,860 to 4,002 s each on 32 vCPUs (AMD EPYC, Intel Xeon).", "r²SCAN relaxation in VASP, 6 runs (10 atoms): 244 to 1,841 s each on 16 vCPUs (AMD EPYC, Intel Xeon).", "r²SCAN single point and bands in VASP (10 atoms): 178 s on 32 vCPUs (AMD EPYC).", "r²SCAN relaxation in VASP, 7 runs (10 to 20 atoms): 604 to 2,067 s each on 32 vCPUs (AMD EPYC, Intel Xeon).", "r²SCAN elastic band in VASP, 5 runs (10 atoms): 1,884 to 2,663 s each on 32 vCPUs (AMD EPYC, Intel Xeon).", "PBEsol relaxation in VASP, 4 runs (10 atoms): 248 to 1,859 s each on 8 vCPUs (AMD EPYC, Intel Xeon).", "PBEsol single point and bands in VASP (10 atoms): 413 s on 16 vCPUs (AMD EPYC).", "PBEsol single point and bands with spin–orbit coupling in VASP (10 atoms): 1,064 s on 32 vCPUs (AMD EPYC).", "PBEsol relaxation in VASP, 6 runs (10 atoms): 648 to 2,076 s each on 16 vCPUs (AMD EPYC, Intel Xeon).", "PBEsol elastic band in VASP, 4 runs (10 atoms): 1,698 to 2,031 s each on 32 vCPUs (AMD EPYC).", "PBEsol relaxation in VASP, 4 runs (20 atoms): 435 to 2,002 s each on 32 vCPUs (AMD EPYC).", "LDA relaxation in VASP, 3 runs (10 atoms): 341 to 1,152 s each on 8 vCPUs (AMD EPYC).", "LDA single point and bands in VASP (10 atoms): 348 s on 16 vCPUs (AMD EPYC).", "LDA relaxation in VASP, 4 runs (10 atoms): 672 to 1,155 s each on 16 vCPUs (AMD EPYC, Intel Xeon).", "LDA elastic band in VASP, 4 runs (10 atoms): 1,512 to 2,029 s each on 32 vCPUs (AMD EPYC, Intel Xeon).", "LDA relaxation in VASP, 4 runs (20 atoms): 296 to 1,870 s each on 32 vCPUs (AMD EPYC, Intel Xeon).", "HSE06 single point in VASP, 4 runs (10 atoms): 404 to 523 s each on 32 vCPUs (AMD EPYC).", "r²SCAN+rVV10 single points with spin in VASP (10 atoms): 608 s on 32 vCPUs (Intel Xeon).", "r²SCAN+rVV10 single points with spin in VASP (10 atoms): 599 s on 16 vCPUs (AMD EPYC).", "a search for other forms with the learned potential PET-MAD (20 atoms): 246 s on 16 vCPUs (AMD EPYC).", "r²SCAN+rVV10 single points in VASP, 2 runs (20 atoms): 533 to 542 s each on 32 vCPUs (AMD EPYC)."]}